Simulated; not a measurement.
{"formula": "C8H16CoO12", "space_group": "P-1", "property": "magnetic ordering temperature, exchange couplings and magnons", "method": {"name": "r²SCAN+U+rVV10 (U = 2.3 eV on Co) fit to collinear orders' energies, with a classical Monte Carlo", "program": "The DFT code and UppASD 6.0.2", "known_error": "On oxides and fluorides with a U it was mostly too low, and came within a quarter of the measured ordering temperature for 7 of 9 in our first test but only 1 of 11 in a second, where it gave 0.1 to 2 times the measured one, and it was far too high for a ferromagnetic iodide."}, "notes": ["These values belong to the calculated collinear order, which may well not be the real one, and another order would have others.", "The couplings are from the energies of collinear orders, with the relaxed crystal held. 14 runs were made, in cells of up to 148 atoms. The k-meshes have 12 to 18 points.", "The Curie–Weiss temperature is much rougher than an ordering temperature, and can have the wrong sign where couplings compete.", "A coupling's neighbours are the number of such pairs that an atom of its first site has, on average.", "With the same couplings, quantum spins S would have mean-field and Curie–Weiss temperatures (S + 1)/S times as large as these classical ones.", "With a U the couplings and magnons may still be too strong. Classical spins order too low, which can hide that in the temperature.", "The remaining notes are on the crystal's structure and ground state.", "In our tests on oxides, the gap in r²SCAN with a U missed measured ones by 0.5 eV on average, and was about as often too wide as too narrow.", "r²SCAN+U+rVV10 can choose the wrong magnetic order, or give one to a crystal that really has none."], "caution": "Some of these results are doubtful; see the notes after them.", "structure": {"cell": {"a": 6.619, "b": 8.53, "c": 12.213, "alpha": 87.95, "beta": 85.75, "gamma": 71.15}, "sites": [["Co", "2i", 0.0309, 0.4971, 0.2042], ["H", "2i", 0.1199, 0.7322, 0.8885], ["H", "2i", 0.1235, 0.2019, 0.1446], ["H", "2i", 0.1013, 0.3125, 0.9742], ["H", "2i", 0.1305, 0.2136, 0.8625], ["H", "2i", 0.1702, 0.6954, 0.4907], ["H", "2i", 0.1708, 0.9125, 0.7365], ["H", "2i", 0.2533, 0.6119, 0.6915], ["H", "2i", 0.2737, 0.4446, 0.6356], ["H", "2i", 0.2612, 0.3742, 0.4302], ["H", "2i", 0.4235, 0.8529, 0.8648], ["H", "2i", 0.3345, 0.6055, 0.1228], ["H", "2i", 0.3646, 0.8847, 0.162], ["H", "2i", 0.3685, 0.7966, 0.9835], ["H", "2i", 0.4255, 0.4113, 0.1074], ["H", "2i", 0.4307, 0.2555, 0.8826], ["H", "2i", 0.5002, 0.8398, 0.3355], ["C", "2i", 0.002, 0.0847, 0.5951], ["C", "2i", 0.0086, 0.1756, 0.695], ["C", "2i", 0.0955, 0.8284, 0.4956], ["C", "2i", 0.0976, 0.9114, 0.5907], ["C", "2i", 0.3116, 0.1669, 0.305], ["C", "2i", 0.4092, 0.0822, 0.405], ["C", "2i", 0.4086, 0.1727, 0.4996], ["C", "2i", 0.5013, 0.9104, 0.4073], ["O", "2i", 0.0138, 0.2952, 0.1094], ["O", "2i", 0.0625, 0.6693, 0.308], ["O", "2i", 0.0889, 0.09, 0.7789], ["O", "2i", 0.1575, 0.3095, 0.897], ["O", "2i", 0.2183, 0.3229, 0.3107], ["O", "2i", 0.1948, 0.8255, 0.678], ["O", "2i", 0.2536, 0.4984, 0.7067], ["O", "2i", 0.295, 0.5078, 0.1059], ["O", "2i", 0.3232, 0.0867, 0.2181], ["O", "2i", 0.3234, 0.3399, 0.5027], ["O", "2i", 0.3629, 0.7762, 0.9045], ["O", "2i", 0.4117, 0.7845, 0.1178]], "relaxed_in": "r²SCAN+U+rVV10 (U = 2.3 eV on Co)", "starting_structure": "a measured one from the Crystallography Open Database"}, "values": {"neel_temperature_K": 0.074, "mean_field_temperature_K": 0.65, "curie_weiss_temperature_K": -0.65, "model_keeps_the_order": true, "magnon_bandwidth_meV": 0.1, "fastest_magnon_speed_km_per_s": 0.05, "mean_spins_with_what_they_induce_μB": {"Co": 3.0}, "chief_couplings": [{"pair": "Co–Co", "distance_Å": 5.03, "neighbours": 1, "spins": "opposed", "J_meV": -0.12}, {"pair": "Co–Co", "distance_Å": 7.21, "neighbours": 1, "spins": "opposed", "J_meV": 0.0}, {"pair": "Co–Co", "distance_Å": 7.68, "neighbours": 1, "spins": "opposed", "J_meV": -0.05}]}, "ground_state": {"method": "r²SCAN+U+rVV10", "program": "dft", "energy_above_hull_meV_per_atom": 83, "magnetic_order": "antiferromagnetic", "kind_of_order_is_decided_in_this_method": false}, "notes_on_the_results": {"notes": ["They are fitted to E = −Σ J e·e over pairs of unit vectors, so a positive J favours parallel spins. There are 6 couplings, out to 8.9 Å, which take in those of longer bonds. Of the couplings, 3 are too small to tell from none, and taken as none. The fit has no separate term for one bond within that reach, at 8.90 Å, so its coupling is either missing or taken in by others. The fit misses the energies by 0.00 meV per spin, where those energies span 0.17 meV per spin.", "All of one atom's couplings add up to: Co +0.17 meV. In such a sum each counts as positive where it favours this order. In the model, parallel spins lie 0.17 meV per spin above this order, with the structure held.", "In the model this order is stable against every small turn, so no spiral, canting or other order lies lower.", "In one direction its order has next to no stiffness, since its layers or chains are hardly coupled or since couplings cancel, and a lone layer or chain of such spins never quite orders. So the Monte Carlo's figure is only an estimate: the temperature at which the order spreads across the finite sample that was simulated, or across one of its layers. Whether and where the real crystal orders would depend on its anisotropy and on quantum fluctuations, which are left out.", "The magnons are from linear spin-wave theory without anisotropy. The long waves' speed in the slowest direction couldn't be settled.", "The remaining notes are on the crystal's structure and ground state.", "Its volume ends 7% smaller than in the measured structure from which it began. The calculation leaves out thermal and zero-point expansion.", "The magnetic order is undecided, since the lowest states are too close to rank with confidence."]}, "run_times": {"this_property": ["r²SCAN+U+rVV10 single point, 14 runs (spin-polarised): from 22 s (74 atoms, 18 k-points) to 58 s (148 atoms, 12 k-points) on 16 vCPUs (AMD EPYC), summing to 9.2 min.", "UppASD, classical Heisenberg Monte Carlo temperature scan with the model's ground state and spin waves (2 spins and 3 couplings per cell, supercells of some thousands of spins): 19 s on 16 vCPUs (Intel Xeon).", "Together these used 2.5 vCPU-hours."]}}